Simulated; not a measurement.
{"formula": "MgMnRh4Ga2", "space_group": "P4/mmm", "property": "surface energy and work function", "of": {"face": "(1 0 0)", "terminations": ["MnRh2Ga, with MgRh2Ga at 2.13 Å beneath it as cut", "MgRh2Ga, with MnRh2Ga at 2.13 Å beneath it as cut"]}, "method": {"name": "r²SCAN on a slab", "program": "dft", "known_error": "In our r²SCAN tests on four faces of Fe and Ni, work functions were 0.25 to 1.0 eV too low, and Fe's mean surface energy matched measurement; other magnets' are untested."}, "notes": ["The slab was started in the crystal's magnetic order, and no other was tried at the face.", "The surface stress is rough: in our test on one face of a metal, it went from 0.8 to 1.9 N/m with the mesh and the thickness.", "The moments are sizes, for each element's outermost atoms, however deep those lie. Each is within a sphere whose radius is about 0.4 of its atom's shortest bond, so a change in that bond at the face changes the value by that alone.", "The cut breaks 15.5 Rh–Ga (2.60 to 2.62 Å), 15.5 Rh–Rh (3.02 Å), 7.8 Mg–Ga (3.02 Å), 7.8 Mg–Rh (2.63 Å), 7.8 Mn–Ga (3.02 Å) and 7.8 Mn–Rh (2.60 Å) bonds per nm², for the two new faces together.", "The slab's two sides differ, so its energy and stress are their means, and any pair of numbers is in the order of the terminations.", "The slab is bare and stoichiometric. A learned potential (PET-OMat) chose its cut and starting positions, from which r²SCAN relaxed it, with its middle held. A reconstruction may have been missed, and no other thickness was tried.", "The remaining notes are on the crystal's structure and ground state.", "r²SCAN can give a metal moments that are too large, or that the real one lacks, and can choose the wrong order."], "values": {"mean_surface_energy_J_per_m2": 1.9, "work_function_eV": [4.62, 4.37], "mean_tensile_surface_stress_averaged_over_directions_N_per_m": 2.4, "outer_atoms_move_out_from_slab_middle_A": [{"Mn": 0.1, "Rh": -0.09, "Ga": -0.01}, {"Mg": 0.23, "Rh": -0.13, "Ga": -0.02}], "moment_within_spheres_of_topmost_atoms_μB": [{"Mn": 4.07}, {"Mn": 3.69}], "their_moment_within_spheres_in_the_crystal_μB": [{"Mn": 3.83}, {"Mn": 3.83}]}, "structure": {"cell": {"a": 4.267, "c": 6.04}, "sites": [["Mg", "1a", 0, 0, 0], ["Mn", "1d", 0.5, 0.5, 0.5], ["Rh", "4i", 0, 0.5, 0.2538], ["Ga", "1b", 0, 0, 0.5], ["Ga", "1c", 0.5, 0.5, 0]], "relaxed_in": "r²SCAN", "starting_structure": "a calculated one from the Open Quantum Materials Database", "slab": {"atoms": 48, "thickness_A": 12.8, "surface_cell": {"a": 7.4, "b": 7.4, "gamma": 109.5}}}, "ground_state": {"method": "r²SCAN", "program": "dft", "energy_above_hull_meV_per_atom": 0, "magnetic_order": "antiferromagnetic"}, "run_times": {"this_property": ["The learned potential PET-OMat, first guess at the structure, which DFT may not use (16 atoms): 11 s on 4 vCPUs (Intel Xeon).", "The learned potential PET-OMat, screening and relaxations of candidate slabs, 3 runs (at most 96 atoms): from 33 s (1 face) to 3.3 min (11 faces) on 16 vCPUs (AMD EPYC), summing to 4.8 min.", "r²SCAN relaxation in a fixed cell, 6 runs (spin-polarised, cell with vacuum): from 48 s (32 atoms, 45 k-points, 4 steps) to 11 min (64 atoms, 25 k-points, 5 steps) on 16 vCPUs, summing to 23 min.", "r²SCAN single point, 10 runs (spin-polarised): from 34 s (16 atoms, 1,024 k-points) to 8.7 min (64 atoms, 56 k-points, cell with vacuum) on 16 vCPUs, summing to 30 min.", "Together these used 15 vCPU-hours.", "These runs were for 6 cuts of its faces together."]}}